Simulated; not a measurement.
{"formula": "SrThF6", "space_group": "Fm-3m", "property": "refractive index and optical absorption", "method": {"name": "r²SCAN by independent particles, moved to HSE06's gap, without excitons, local fields, phonons or spin–orbit coupling", "program": "dft", "known_error": "In our tests on 54 crystals with direct gaps over 1.2 eV, it missed the refractive index measured below the gap by 3% on average, while Abbe numbers were about a quarter too high, and absorption near the edge was often only half the measured."}, "notes": ["The onsets rest on HSE06's gap, which is too narrow in such halides, and leave out excitons, which lower a real edge and so take back part of that error. In our tests on five, that gap lay from 1.5 eV under the measured edge of absorption to 0.3 above it.", "The remaining notes are on the crystal's structure and ground state.", "The gap of a halide in r²SCAN is typically 25 to 35% too narrow, by our tests.", "With spin–orbit coupling a gap in r²SCAN is usually too narrow, so it needn't be nearer the real one than the gap without."], "caution": "Some of these results are doubtful; see the notes after them.", "structure": {"cell": {"a": 9.311}, "sites": [["Sr", "4a", 0, 0, 0], ["Th", "4b", 0.5, 0.5, 0.5], ["F", "24e", 0.2596, 0, 0]], "relaxed_in": "r²SCAN", "starting_structure": "a calculated one from the Alexandria database"}, "values": {"refractive_index_at_long_wavelengths": 1.35, "electronic_permittivity": 1.82, "refractive_index_at_589_nm": 1.35, "abbe_number": 84, "onset_of_direct_absorption_at_1_per_μm_eV": 9.41, "onset_above_band_gap_eV": 0.72, "onset_of_direct_absorption_at_10_per_μm_eV": 9.64, "direct_absorption_at_589_nm_per_μm": 0, "efficiency_of_an_ideal_solar_cell_0.5_μm_thick_by_direct_absorption_percent": 0.0}, "ground_state": {"method": "r²SCAN", "program": "dft", "energy_above_hull_meV_per_atom": 153, "magnetic_order": "none"}, "notes_on_the_results": {"notes": ["Every transition is moved up by 1.11 eV, which makes the least direct gap 8.76 eV, as in HSE06. The band gap in HSE06 is 8.69 eV, and without phonons nothing is absorbed between the two.", "The transition across r²SCAN's least direct gap, at Γ, is weak: its Kane energy 2|p|²/m is 0.14 eV, as a mean over polarisations. That is summed over the 3 transitions within about 0.03 eV of the lowest. The first transition at that point whose mean Kane energy is 1 eV or more lies 0.74 eV higher.", "Direct absorption that is under 1 per μm, but can still matter in a thick piece, begins at the least direct gap of 8.76 eV.", "Up to 16 eV, the mean ε₂, smoothed by 0.1 eV, has peaks of 1.4 at 9.8 eV, 1.3 at 10.4 eV, 3.6 at 11.5 eV and 1.7 at 14.2 eV.", "Spin–orbit coupling, which is left out, narrows the least direct gap by 0.33 eV, and may move the onsets by as much.", "The remaining notes are on the crystal's structure and ground state.", "The crystal lies 153 meV per atom above another structure of this formula, one from our own calculations in space group Cmmm."]}, "run_times": {"this_property": ["HSE06 single point with band energies (8 atoms, 3×3×3 k-mesh, bands at 5 k-points): 10 s on 16 vCPUs (Intel Xeon).", "r²SCAN single point with independent-particle optics (8 atoms, 5×5×5 k-mesh, 96 bands, k·p interpolation between the k-points): 39 s on 4 vCPUs (Intel Xeon).", "r²SCAN single point with independent-particle optics (8 atoms, 5×5×5 k-mesh, 1 k-point for the optics, 46 empty bands): 11 s on 4 vCPUs (Intel Xeon).", "Together these used 6.0 vCPU-minutes."]}}